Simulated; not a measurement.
{"formula": "Cd3PCl3", "space_group": "P-3m1", "property": "band gap under pressure", "method": {"name": "r²SCAN+rVV10, from cells of slightly less and more volume with the shape and atoms relaxed, at 0 K", "program": "dft", "known_error": "In our tests of r²SCAN on nine mostly stiff crystals without moments, the gap's dE/d ln V was on average 1.0 eV from the measured one and its dE/dP 7 meV per GPa, though a soft crystal's error per GPa can be many times that."}, "notes": ["The remaining notes are on the crystal's structure and ground state.", "The gap in r²SCAN+rVV10 is typically 20 to 30% too narrow, by our tests."], "caution": "Some of these results are doubtful; see the notes after them.", "structure": {"cell": {"a": 7.633, "c": 7.101}, "sites": [["Cd", "1a", 0, 0, 0], ["Cd", "2d", "1/3", "2/3", 0.0073], ["Cd", "3f", 0.5, 0, 0.5], ["P", "2d", "1/3", "2/3", 0.3519], ["Cl", "6i", 0.1695, 0.8305, 0.8026]], "relaxed_in": "r²SCAN+rVV10", "starting_structure": "a calculated one from the Materials Project"}, "values": {"gap_slope_with_pressure_meV_per_GPa": 29.8, "gap_slope_with_log_volume_eV": -1.24, "least_direct_gap_slope_with_log_volume_eV": 0.46, "hydrostatic_bulk_modulus_GPa": 41.8}, "ground_state": {"method": "r²SCAN+rVV10", "program": "dft", "energy_above_hull_meV_per_atom": 4, "band_gap_eV": 2.36, "magnetic_order": "none"}, "notes_on_the_results": {"notes": ["With 2% less and more volume (steps of 0.02 in ln V), and the shape and atoms relaxed, the pressure changes by +0.87 and −0.80 GPa, which is a bulk modulus of 41.8 GPa. Each 1% of volume changes a by 0.32% and c by 0.36%.", "The r²SCAN+rVV10 gap changes by +24 meV when squeezed and by −26 meV when stretched, so dE/d ln V is −1.24 eV and dE/dP is 29.8 meV per GPa.", "The least direct gap changes by −11 meV when squeezed and by +8 meV when stretched, so its dE/d ln V is 0.46 eV and its dE/dP is −11.1 meV per GPa.", "A slope of under 1 eV in the volume is within the method's error, so even its sign is unsure."]}, "run_times": {"this_property": ["r²SCAN+rVV10 relaxation in a fixed cell, 5 runs (14 atoms, 150 k-points): from 10 s (2 steps) to 17 s (4 steps) on 16 vCPUs (AMD EPYC), summing to 70 s.", "r²SCAN+rVV10 single point with band energies, 3 runs (14 atoms, 36 k-points, bands at 22 k-points): 22 s each on 4 vCPUs (AMD EPYC), summing to 66 s.", "Together these used 23 vCPU-minutes."]}}